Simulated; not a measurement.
{"material": "amorphous SiO₂/largely crystalline HfO₂ with an oxide layer of 75% Sc and 25% Ta", "family": "dipole layers between amorphous silica and largely crystalline hafnia", "design": {"dopant": "Ta", "codopant": "Sc", "share": 75}, "added_cations_1e14_per_cm2": {"Sc": 5.44, "Ta": 1.81}, "method": "Learned potentials made this structure. NEP89 quenched the two films, and PET-MAD relaxed them, and then, with every mass set to 25 u, melted the middle of the stack at 5000 K, held it at 3200 K for 4.5 ps, cooled it to 1400 K in 9 ps and then to 100 K, and relaxed it. r²SCAN at 500 eV (PAW, Γ point, dipole correction) then relaxed it for up to 12 steps, towards 0.12 eV/Å. Atoms tagged 0 stayed where the potentials put them, and those tagged 2 moved as one body. The undoped stacks' and crystalline oxides' values were calculated beforehand in the DFT code, with the same PAW files. A threshold shift is the vacuum step of a blank, which is the same stack with a layer of HfO₂, less this stack's.", "check_against_measurements": "This method missed its check: for six elements, differences between mean shifts were 0.32 V off, where 0.25 was allowed and predicting no change gives 0.44. That supports a large change's direction, and not its size. The other quantities are unchecked. Measured with Sc alone, in other stacks: −0.05 V for a whole film of its oxide, with fixed charge taken out (Adachi et al., ECS Transactions 11(4), 157, 2007).", "limits": "There is no silicon channel, gate metal or fixed charge, and the layer was put at the interface by hand. The potentials have no explicit long-range electrostatics. PET-MAD's energies favour large dipoles more than r²SCAN's do, so it probably exaggerates differences between layers. The slab's free faces can set its gap. The melt's height is fixed by an assumed volume for each oxide, which the added thickness mostly repeats.", "note": "This is one small glass. Its step scatters from glass to glass by 0.6 to 1.2 V, depending on the layer, so only the mean of many is a prediction. A state's shares are as the DFT code divides it among the atoms, and another division would give other shares.", "zero_of_the_shifts": "The blank only adds HfO₂ to HfO₂, which should shift nothing, yet its vacuum step lies 0.26 ± 0.05 V from that of the stack with no layer, for an unknown cause. So the zero of these shifts is unsure by about that much, and those from the blank were mostly more negative than the measured ones. This layer's mean shift is negative from the blank and positive from the stack with no layer, so the calculation doesn't show which way it moves a threshold.", "threshold_shift_of_all_cells_V": {"mean": -0.131, "standard_error": 0.081, "cells": 126, "mean_from_the_stack_with_no_layer": 0.129}, "r2SCAN": {"vacuum_step_hafnia_less_silica_eV": -0.613, "slab_gap_eV": 4.182, "highest_filled_state_shares": {"O": 0.95, "Si": 0.0, "Hf": 0.05, "Sc": 0.0, "Ta": 0.0}, "lowest_empty_state_shares": {"O": 0.35, "Si": 0.02, "Hf": 0.1, "Sc": 0.08, "Ta": 0.45}, "threshold_shift_V": -0.121, "largest_force_left_eV_per_angstrom": 0.086, "dopants": {"Sc": {"effective_coordination_number": 4.99, "oxygen_bond_angstrom": 2.078, "share_of_its_oxygens_on_Si": 0.38, "share_of_its_oxygens_on_Hf": 0.58}, "Ta": {"effective_coordination_number": 4.56, "oxygen_bond_angstrom": 1.907, "share_of_its_oxygens_on_Si": 0.3, "share_of_its_oxygens_on_Hf": 0.4}}, "Si_O_Si_bridges": 41, "oxygens_on_one_Si": 13, "O_O_bonds": 0}, "structure_from_the_learned_potentials": {"cell_angstrom": [10.5, 10.5, 29.0], "elements": "O O Si O O O O O O O Si O O O Si Si O O Si Si O O Si Si O O Si O Si Si O Si Si Si Si Si O Si Si O Si O Si O O O O O Si O O O O O O Si O O O O O O O Si O O Si O O O O O O Hf Hf Hf O O O Hf O O O O O Hf O O O Hf Hf Hf O O O Hf O O O O O Hf O O O O O O O Hf O O O O Hf O Hf O O Hf Hf O O O Hf O O O O O Hf O Hf Hf Hf Hf O Hf O O O Hf O Hf O Sc O O O O O Sc O O Ta Ta Sc O Sc O O O Sc O Sc O", "tags": "1010001011010010111101101000001110001111111110101111000010000010000101112211222121112211111212222121121221212212111112122111222222211112111222211111111111111111111111", "positions_angstrom": [[8.584, 8.587, 10.168], [10.096, 2.97, 6.174], [0.962, 10.06, 11.321], [10.276, 7.886, 8.297], [8.275, 9.634, 7.653], [0.673, 5.413, 7.415], [7.667, 3.837, 10.49], [6.567, 9.819, 5.508], [1.397, 6.31, 9.814], [3.438, 2.63, 11.224], [7.968, 6.648, 6.522], [0.815, 0.014, 15.499], [10.433, 0.871, 7.718], [6.603, 4.826, 8.515], [4.26, 4.178, 11.936], [10.237, 1.318, 6.163], [5.981, 1.597, 10.897], [1.126, 7.645, 15.055], [9.275, 2.649, 12.812], [0.834, 5.508, 11.105], [8.426, 7.992, 5.667], [3.883, 0.269, 10.367], [6.702, 0.953, 12.22], [3.906, 7.888, 8.073], [1.084, 6.273, 12.466], [9.047, 0.356, 5.539], [1.273, 0.52, 8.549], [5.052, 3.951, 6.693], [8.095, 9.594, 6.041], [8.754, 8.41, 8.605], [5.133, 4.134, 10.578], [3.78, 9.23, 10.912], [1.772, 2.412, 10.882], [2.573, 0.771, 6.009], [4.541, 2.48, 7.144], [5.128, 10.182, 6.174], [2.232, 9.018, 11.538], [1.7, 9.135, 15.404], [8.574, 8.971, 11.735], [8.142, 7.825, 12.776], [6.503, 4.92, 10.156], [5.588, 0.79, 13.402], [4.534, 1.773, 10.22], [1.481, 3.971, 11.174], [8.941, 4.147, 13.264], [2.347, 10.496, 7.445], [7.883, 1.845, 12.827], [4.578, 6.407, 7.924], [9.225, 3.83, 10.168], [9.788, 5.247, 10.691], [6.496, 6.234, 11.065], [9.79, 2.64, 11.206], [7.896, 7.128, 8.092], [5.435, 1.147, 6.856], [3.135, 2.264, 6.348], [9.962, 4.317, 7.136], [4.635, 8.713, 12.184], [4.354, 2.448, 8.75], [2.32, 7.533, 7.834], [6.473, 6.124, 6.165], [8.878, 5.3, 6.412], [1.109, 0.936, 5.328], [4.074, 8.348, 9.61], [0.96, 6.769, 8.309], [9.624, 3.639, 8.583], [4.681, 8.892, 7.059], [5.628, 5.337, 7.316], [1.686, 1.923, 9.335], [3.78, 10.468, 5.25], [10.102, 9.566, 12.028], [10.29, 2.105, 13.988], [0.847, 9.999, 9.704], [5.786, 5.764, 21.74], [7.041, 2.262, 23.321], [5.22, 2.38, 14.881], [5.745, 2.469, 19.542], [8.509, 5.766, 21.926], [5.787, 2.263, 21.739], [5.749, 0.513, 23.696], [3.305, 7.524, 18.04], [5.747, 7.519, 23.695], [4.293, 2.378, 18.107], [7.08, 7.273, 19.597], [6.482, 5.846, 14.466], [0.494, 4.015, 23.688], [9.625, 7.514, 22.214], [6.282, 8.527, 14.414], [10.267, 6.41, 17.826], [7.557, 1.893, 18.851], [3.605, 0.432, 17.793], [2.764, 3.758, 17.285], [7.043, 9.261, 23.321], [9.885, 0.338, 20.102], [3.261, 2.265, 21.935], [5.789, 9.259, 21.738], [9.623, 4.014, 22.213], [0.495, 0.514, 23.688], [4.102, 7.148, 14.432], [8.511, 9.263, 21.927], [4.652, 4.092, 20.158], [9.687, 4.285, 19.881], [4.373, 7.517, 22.226], [4.861, 6.184, 17.737], [8.19, 7.512, 23.744], [2.935, 4.014, 23.748], [8.847, 9.517, 15.207], [5.747, 4.017, 23.696], [9.728, 1.857, 17.118], [8.188, 4.014, 23.74], [1.786, 9.263, 23.321], [6.857, 4.299, 18.844], [0.493, 7.514, 23.688], [2.542, 9.054, 16.802], [1.848, 7.484, 19.367], [5.727, 5.763, 19.571], [2.269, 10.419, 19.139], [0.747, 9.314, 19.669], [0.537, 5.758, 21.732], [5.002, 0.509, 19.847], [1.787, 5.762, 23.32], [7.042, 5.764, 23.321], [9.85, 7.519, 20.115], [7.511, 9.546, 18.612], [1.939, 4.48, 18.915], [9.624, 0.515, 22.215], [3.259, 9.267, 21.935], [2.934, 0.515, 23.75], [3.259, 5.766, 21.934], [0.534, 2.262, 21.733], [8.19, 0.513, 23.743], [4.375, 0.515, 22.226], [10.059, 9.244, 18.038], [0.389, 5.836, 16.047], [8.646, 7.793, 18.365], [5.862, 9.091, 19.616], [4.375, 4.017, 22.224], [4.674, 9.134, 17.996], [8.045, 4.662, 14.914], [4.497, 7.5, 20.019], [0.536, 9.26, 21.733], [8.507, 2.263, 21.927], [1.788, 2.264, 23.32], [2.933, 7.514, 23.748], [0.593, 5.733, 19.631], [9.332, 6.384, 14.853], [8.906, 0.445, 18.432], [4.505, 0.656, 15.791], [3.806, 5.668, 12.27], [1.384, 1.085, 11.767], [2.677, 9.384, 14.122], [7.703, 7.355, 16.683], [4.692, 9.647, 14.326], [4.848, 3.411, 13.202], [7.399, 10.083, 11.79], [0.496, 1.856, 15.793], [8.072, 7.991, 14.886], [2.53, 7.382, 13.22], [6.925, 3.048, 15.434], [8.645, 3.582, 18.321], [2.494, 5.99, 16.75], [9.154, 4.456, 16.554], [1.133, 3.829, 15.919], [5.834, 7.024, 12.798], [2.14, 1.788, 16.884], [4.782, 5.841, 15.681], [4.181, 3.912, 15.794]]}, "structure_after_r2SCAN": {"cell_angstrom": [10.5, 10.5, 29.0], "elements": "O O Si O O O O O O O Si O O O Si Si O O Si Si O O Si Si O O Si O Si Si O Si Si Si Si Si O Si Si O Si O Si O O O O O Si O O O O O O Si O O O O O O O Si O O Si O O O O O O Hf Hf Hf O O O Hf O O O O O Hf O O O Hf Hf Hf O O O Hf O O O O O Hf O O O O O O O Hf O O O O Hf O Hf O O Hf Hf O O O Hf O O O O O Hf O Hf Hf Hf Hf O Hf O O O Hf O Hf O Sc O O O O O Sc O O Ta Ta Sc O Sc O O O Sc O Sc O", "tags": "1010001011010010111101101000001110001111111110101111000010000010000101112211222121112211111212222121121221212212111112122111222222211112111222211111111111111111111111", "positions_angstrom": [[8.621, 8.604, 10.154], [10.096, 2.97, 6.174], [0.992, 10.084, 11.306], [10.276, 7.886, 8.297], [8.275, 9.634, 7.653], [0.673, 5.413, 7.415], [7.66, 3.906, 10.508], [6.567, 9.819, 5.508], [1.419, 6.308, 9.807], [3.479, 2.65, 11.228], [7.968, 6.648, 6.522], [0.789, 0.092, 15.313], [10.433, 0.871, 7.718], [6.603, 4.826, 8.515], [4.348, 4.195, 11.936], [10.237, 1.318, 6.163], [6.021, 1.623, 10.819], [1.146, 7.76, 14.831], [9.263, 2.681, 12.726], [0.853, 5.499, 11.092], [8.426, 7.992, 5.667], [3.875, 0.302, 10.325], [6.72, 0.984, 12.155], [3.906, 7.888, 8.073], [1.127, 6.255, 12.455], [9.047, 0.356, 5.539], [1.273, 0.52, 8.549], [5.052, 3.951, 6.693], [8.095, 9.594, 6.041], [8.754, 8.41, 8.605], [5.107, 4.23, 10.52], [3.794, 9.273, 10.86], [1.818, 2.42, 10.857], [2.573, 0.771, 6.009], [4.541, 2.48, 7.144], [5.128, 10.182, 6.174], [2.248, 9.017, 11.46], [1.696, 9.25, 15.218], [8.619, 9.032, 11.694], [8.187, 7.873, 12.704], [6.504, 4.976, 10.133], [5.607, 0.789, 13.313], [4.552, 1.789, 10.208], [1.479, 3.959, 11.159], [8.925, 4.179, 13.164], [2.347, 10.496, 7.445], [7.877, 1.873, 12.812], [4.578, 6.407, 7.924], [9.211, 3.856, 10.15], [9.808, 5.26, 10.67], [6.503, 6.34, 10.954], [9.755, 2.631, 11.133], [7.896, 7.128, 8.092], [5.435, 1.147, 6.856], [3.135, 2.264, 6.348], [9.962, 4.317, 7.136], [4.678, 8.792, 12.104], [4.354, 2.448, 8.75], [2.32, 7.533, 7.834], [6.473, 6.124, 6.165], [8.878, 5.3, 6.412], [1.109, 0.936, 5.328], [4.098, 8.364, 9.589], [0.96, 6.769, 8.309], [9.624, 3.639, 8.583], [4.681, 8.892, 7.059], [5.628, 5.337, 7.316], [1.713, 1.925, 9.315], [3.78, 10.468, 5.25], [10.136, 9.61, 12.027], [10.35, 2.152, 13.806], [0.832, 10.008, 9.696], [5.837, 5.842, 21.377], [7.092, 2.34, 22.958], [5.356, 2.395, 14.79], [5.854, 2.549, 19.209], [8.56, 5.844, 21.563], [5.838, 2.341, 21.376], [5.8, 0.592, 23.333], [3.367, 7.567, 17.746], [5.798, 7.597, 23.332], [4.42, 2.477, 17.771], [7.152, 7.342, 19.275], [6.459, 5.905, 14.24], [0.545, 4.093, 23.324], [9.677, 7.593, 21.851], [6.369, 8.625, 14.29], [10.371, 6.504, 17.48], [7.635, 1.911, 18.541], [3.717, 0.5, 17.6], [2.872, 3.796, 17.02], [7.094, 9.339, 22.958], [9.906, 0.396, 19.73], [3.313, 2.343, 21.572], [5.841, 9.338, 21.374], [9.675, 4.093, 21.85], [0.546, 0.592, 23.325], [4.161, 7.411, 14.319], [8.562, 9.342, 21.564], [4.721, 4.168, 19.802], [9.755, 4.367, 19.54], [4.424, 7.595, 21.862], [4.9, 6.178, 17.428], [8.242, 7.591, 23.381], [2.987, 4.093, 23.384], [8.84, 9.459, 15.419], [5.799, 4.095, 23.333], [9.816, 1.967, 16.898], [8.24, 4.093, 23.376], [1.837, 9.342, 22.958], [6.947, 4.34, 18.524], [0.545, 7.592, 23.325], [2.571, 9.136, 16.585], [1.907, 7.57, 19.058], [5.816, 5.808, 19.227], [2.337, 10.534, 18.904], [0.812, 9.408, 19.331], [0.588, 5.837, 21.368], [5.073, 0.57, 19.445], [1.838, 5.84, 22.957], [7.094, 5.843, 22.958], [9.882, 7.582, 19.76], [7.556, 9.559, 18.191], [2.039, 4.626, 18.59], [9.676, 0.594, 21.852], [3.31, 9.345, 21.572], [2.986, 0.593, 23.387], [3.311, 5.844, 21.571], [0.585, 2.341, 21.37], [8.242, 0.591, 23.38], [4.426, 0.594, 21.863], [10.16, 9.278, 17.721], [0.481, 5.867, 15.732], [8.726, 7.836, 18.03], [5.952, 9.124, 19.263], [4.427, 4.095, 21.861], [4.748, 9.148, 17.665], [8.055, 4.781, 14.788], [4.563, 7.548, 19.665], [0.587, 9.338, 21.37], [8.558, 2.342, 21.564], [1.839, 2.342, 22.956], [2.985, 7.593, 23.385], [0.649, 5.822, 19.29], [9.386, 6.45, 14.609], [8.954, 0.45, 18.019], [4.588, 0.686, 15.652], [3.851, 5.638, 12.39], [1.429, 1.099, 11.741], [2.672, 9.522, 13.943], [7.691, 7.092, 16.46], [4.69, 9.648, 14.261], [5.109, 3.384, 13.063], [7.453, 10.141, 11.704], [0.589, 1.956, 15.591], [8.092, 8.0, 14.797], [2.539, 7.474, 13.139], [7.014, 3.149, 15.41], [8.732, 3.589, 18.012], [2.6, 6.055, 16.372], [9.336, 4.498, 16.281], [1.274, 3.875, 15.621], [5.899, 7.143, 12.685], [2.22, 1.844, 16.679], [4.727, 5.883, 15.405], [4.216, 3.934, 15.488]]}, "run_times": ["melt and quench of 2 cells with the learned potential PET-MAD, 64 runs (166 atoms): 2,144 to 5,477 s each on 4 vCPUs (AMD EPYC, Intel Xeon).", "r²SCAN relaxation, 127 runs (166 atoms): 121 to 1,001 s each on 16 vCPUs (AMD EPYC, Intel Xeon).", "HSE06 single point, 4 runs (166 atoms): 422 to 528 s each on 16 vCPUs (AMD EPYC)."]}